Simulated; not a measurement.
{"formula": "Zr2Ga", "space_group": "I4/mcm", "property": "relaxed structure and ground state", "method": {"name": "RPBE", "program": "dft", "in_general": "The crystal is relaxed with density functional theory in a plane-wave PAW code, using RPBE, a GGA functional, with spin. DFT starts from a learned potential's guess (PET-MAD or PET-OMat) where that lies near the starting structure, and from the starting structure too where the guess goes far. A few collinear magnetic orders are tried wherever a moment survives, and the relaxation keeps the starting symmetry unless such an order lowers it. All this is at 0 K, for perfectly ordered crystals, without zero-point energy, spin–orbit coupling, a Hubbard U or long-range dispersion forces."}, "structure": {"cell": {"a": 6.769, "c": 5.49}, "sites": [["Zr", "8h", 0.1541, 0.6541, 0], ["Ga", "4a", 0, 0, 0.25]], "relaxed_in": "RPBE", "starting_structure": "a measured one from the Crystallography Open Database", "before_relaxation": {"space_group": "I4/mcm", "cell": {"a": 6.708, "c": 5.437}, "sites": [["Zr", "8h", 0.1543, 0.6543, 0], ["Ga", "4a", 0, 0, 0.25]]}}, "values": {"volume_Å3_per_atom": 20.96, "density_g_per_cm3": 6.66, "formation_energy_eV_per_atom": -0.452, "band_gap_eV": 0.0, "magnetic_order": "none"}, "measured": ["Measured at an unlisted temperature: a = 6.708 Å and c = 5.437 Å (Havinga et al., Journal of the Less-Common Metals 27, 169, 1972; COD 1524521). The relaxed volume is 2.8% larger. In the measured cell, the relaxed fractional coordinates put every atom within 0.01 Å of its measured place."], "notes_on_the_results": {"notes": ["Relaxed Zr₂Ga: space group I4/mcm, 6 atoms in the primitive cell, 20.96 Å³ per atom, 6.66 g/cm³", "Neighbours: Zr has 4 Ga at 2.91 Å and 11 Zr at 2.95 to 3.62 Å. Ga has 2 Ga at 2.74 Å and 8 Zr at 2.91 Å.", "Formation energy: −0.452 eV per atom, from hcp Zr (space group P6_3/mmc) and α-Ga (space group Cmce).", "Magnetism: no moments. No lower state came from starting with parallel or opposed spins.", "Band gap (RPBE): none, so it is a metal. The density of states at the Fermi level, averaged over about 0.1 eV, is 0.96 per eV per atom."]}, "run_times": {"this_calculation": ["RPBE single point, 16 runs: from 3 s (6 atoms, 256 k-points, light settings) to 8 s (12 atoms, 128 k-points, spin-polarised, light settings) on 4 vCPUs (AMD EPYC), summing to 89 s.", "RPBE relaxation, 2 runs (6 atoms): 7 s (9×9×9 k-mesh, 4 steps) and 8 s (7×7×7 k-mesh, 7 steps) on 4 vCPUs (AMD EPYC).", "RPBE single point with band energies (6 atoms, 7×7×7 k-mesh, bands at 163 k-points): 7 s on 4 vCPUs (AMD EPYC).", "Together these used 7.4 vCPU-minutes."]}}